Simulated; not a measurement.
{"property": "core-level binding energies and their shifts (XPS)", "surface": "amorphous Al₂O₃ with 7.2 OH per nm²", "species": "NMe3 (trimethylamine), adsorbed whole. Its N is bonded to 1 Al of the surface.", "structure_from": "r²SCAN+rVV10 in our DFT code relaxed it, after a search with a learned potential. It's the lowest structure found in which the adsorbate stays whole, and its reactions, which may lead lower, weren't searched for. In that functional it lies at -1.41 eV from the clean slab and the free adsorbate.", "series": ["Core levels after adsorption of ammonia and the methylamines on amorphous Al₂O₃ with 7.2 OH per nm², changing the number of methyl groups", "Core levels after adsorption of NMe3 on hydroxylated amorphous oxides, changing the oxide"], "slab": "The slab was cut from a glass that the learned potential PET-MAD-S 1.6 quenched from the melt, and that r²SCAN+rVV10 relaxed to zero stress. Its lower part is held, and carries three split water molecules. That potential placed the water, and annealed the slab, and r²SCAN+rVV10 then chose among several forms. Here its cell has 36 Al, 61 O, 23 H, 3 C and N in all, on 1.11 nm², which makes 0.90 of the added species per nm². This is one patch of 1.1 nm² of one glass, whose sites differ from each other and from other patches'. The clean face is metastable, as a rearranged form of a slab of 111 atoms lies about 1.0 eV lower in r²SCAN+rVV10.", "definition": "A binding energy is the energy that takes one electron out of that atom's core shell, with the other electrons relaxed and the nuclei held, as in the main line of an X-ray photoelectron spectrum (XPS). It counts from the clean face's vacuum level, with the substrate's own lines held where they are on the clean face, as spectra are aligned in practice. A measured spectrum counts from the sample's Fermi level, and so lies several eV lower, so it's the distances between the lines here, the substrate's included, that compare with one. A shift is this line less the other, so that a positive one is a higher binding energy. Its initial-state part is the change in the depth of the shell's Kohn–Sham level without a hole, and its final-state part is the rest, which is negative where the hole is better screened. Satellites, multiplets and vibrations are left out.", "method": "Plane-wave PAW DFT in VASP 6.6.1, in r²SCAN, HSE06 and PBEsol, all on that one structure, with a cutoff of 450 eV, real-space projectors, Gaussian smearing of 0.05 eV, the Γ point, and the Coulomb kernel cut off across the vacuum. The PAW files are Al_GW, O, H, C and N_GW. Each energy is the difference of two self-consistent total energies, with and without the hole (ΔSCF). The hole is spherical and has no spin, and the rest of the core is frozen. The runs have no spin. The electron leaves the slab. Our own classical correction turns the thin slab, with a hole in every cell, into a thick solid with one hole. It treats the hole as a charge in a layered dielectric (after Komsa and Pasquarello, Phys. Rev. Lett. 110, 095505, 2013), whose permittivity is the slab's own answer to a field in r²SCAN. With a hole the bands' fillings are held, with few or no empty bands, so VASP's warnings of too few bands and of their order are expected. The energy is minimised until a step gains under 3 meV, or for at most 16 steps (twice, if those still gain over 30), in PBEsol from the ground state's orbitals, and then in each other functional from the last one's. That aims at the state which grows out of the ground state, though where the hole pulls an empty level down, electrons can drift into it. Charges are Bader's, from critic2, and count the hole's own. They're only a rough guide to a shift, since a hole makes its atom's basin swell, and the border between two atoms of one element moves easily. So a species' gain of Bader electrons overstates what the hole draws from the slab, most of all where its atom is bonded to the surface. A bond here is a distance within about 0.4 Å of the sum of two covalent radii.", "scale": "The calculation gives only differences, so each functional is made to match one measured line of each element, which no shift depends on: N 1s at 405.52 eV in NH3 gas (as given by Jana and Herbert, 2023); C 1s at 290.84 eV in CH4 gas (as given by Wang and Chong, 2025); Al 2p3/2 at 72.7 eV from the Fermi level in aluminium (as given by Preobrajenski et al., 2021), with HSE06 made to match r²SCAN on AlCl3 gas instead; O 1s at 539.9 eV in H2O gas (as given by Ozaki et al., 2016). ", "known_errors": "Our lab check was on OH, water and small molecules on oxides, half of them on TiO₂. r²SCAN missed 14 measured shifts between two lines of one element in one sample by 0.30 eV on average, or 11% of their mean size (HSE06 by 0.31 eV and PBEsol by 0.29 eV), and by 1.1 at most, and had the right sign in 14 of the 14 of 0.2 eV or more. It missed 4 distances between lines of unlike elements by 0.34 eV on average, or 0.16% (HSE06 by 0.26 eV and PBEsol by 0.53 eV), and by 0.5 at most. That met our own marks. The scale of Al is set in a metallic crystal, and carries over to other materials less well. On such scales r²SCAN's binding energies of gases were off from measurements by -0.1 to +0.1 eV for Sn, -1.2 to -0.3 eV for Ti, -1.1 to -0.3 eV for Cr, +0.3 to +0.4 eV for Fe and +0.2 to +0.9 eV for Co (at most 0.3%), and no other element was tested. A distance between such a line and another element's has that error too, and shifts between like compounds should be surer. On the molecules by which we chose the PAW files, r²SCAN's shifts differed on average from those of all-electron PySCF, whose whole core relaxes, by 0.04 eV for N (1%; 8 molecules; 0.02 eV in the final-state part alone), 0.05 eV for C (1%; 10 molecules; 0.03 eV in the final-state part alone), 0.15 eV for Al (6%; 6 molecules; 0.09 eV in the final-state part alone) and 0.03 eV for O (2%; 8 molecules; 0.05 eV in the final-state part alone). In tests on a few insulators and semiconductors, a line moved by 0.03 eV on average and 0.16 at most with the holes twice as far apart, at the same coverage (21 holes, in PBEsol); by 0.03 eV on average and 0.10 at most with a thicker slab (9 holes, in PBEsol); by 0.01 eV on average and 0.08 at most with a finer k-mesh (15 holes, in PBEsol); by 0.03 eV on average and 0.13 at most with a cutoff of 600 eV and exact projectors (9 holes, in r²SCAN). Between our thin slabs of one compound, the distance of the substrate's own lines from each other varies by up to about 0.4 eV (0.7 in SrTiO₃). No shift of a surface species from a free molecule was checked against measurements, and such a one also has the error of the face's vacuum level. The lines are for this coverage, and include the field of the species in the other cells. In three PBEsol tests outside metals, a quarter of the coverage moved a line by 0.14 to 0.37 eV, or 14 to 27% of the species' change to the vacuum level. A line also depends on its structure: bonds 0.02 Å shorter moved one molecule's Hf 4f by 0.22 eV.", "substrate": {"about": "Its own lines are of a hole on one atom near the clean slab's middle, which is only 5 Å under its outermost atoms, moved by their initial-state shifts to the mean of that element's atoms there.", "binding_energy_eV": {"Al 2p3/2": {"r²SCAN": 79.2, "HSE06": 79.16, "PBEsol": 78.93}, "O 1s": {"r²SCAN": 536.03, "HSE06": 535.99, "PBEsol": 536.04}}, "standard_deviation_of_those_atoms'_levels_in_r²SCAN_eV": {"Al": 0.38, "O": 0.44}, "electronic_permittivity_in_the_slab's_middle_in_r²SCAN": 2.8, "change_of_the_vacuum_level_from_the_clean_face's_in_r²SCAN_eV": -0.55}, "lines": [{"line": "N 1s", "atom": "N1", "which_is": "N in NMe3, bonded to 3 C, and to Al of the surface", "atoms_like_it_with_itself": 1, "bond_lengths_ang": {"C": [1.48, 1.48, 1.49], "surface Al": [2.1]}, "height_over_the_clean_face's_outermost_heavy_atom_ang": 0.2, "binding_energy_eV": {"r²SCAN": 405.75, "HSE06": 405.84, "PBEsol": 405.85}, "shifts": [{"from": "free NMe3's N bonded to 3 C", "eV": {"r²SCAN": 1.0, "HSE06": 1.06, "PBEsol": 0.93}, "initial-state_part_in_r²SCAN_eV": 2.15, "final-state_part_in_r²SCAN_eV": -1.15}], "in_r²SCAN": {"bader_charge_without_and_with_the_hole_e": [-1.23, -1.19], "species'_gain_of_bader_electrons_with_the_hole": 0.11, "correction_for_the_hole's_images_already_included_eV": 3.04}}, {"line": "C 1s", "atom": "C2", "which_is": "C in NMe3, bonded to 3 H and N", "atoms_like_it_with_itself": 3, "bond_lengths_ang": {"H": [1.09, 1.09, 1.1], "N": [1.48]}, "height_over_the_clean_face's_outermost_heavy_atom_ang": 0.5, "binding_energy_eV": {"r²SCAN": 291.18, "HSE06": 291.23, "PBEsol": 291.09}, "shifts": [{"from": "free NMe3's C bonded to 3 H and N", "eV": {"r²SCAN": -0.09, "HSE06": -0.06, "PBEsol": -0.19}, "initial-state_part_in_r²SCAN_eV": 0.91, "final-state_part_in_r²SCAN_eV": -1.0}], "in_r²SCAN": {"bader_charge_without_and_with_the_hole_e": [0.24, -0.79], "species'_gain_of_bader_electrons_with_the_hole": 0.09, "range_of_the_like_atoms'_initial-state_shifts_from_this_one_eV": [-0.13, 0.08], "correction_for_the_hole's_images_already_included_eV": 3.05}}, {"line": "Al 2p3/2", "atom": "Al3", "which_is": "surface Al bonded to 5 O, and to N of the species", "atoms_like_it_with_itself": 1, "bond_lengths_ang": {"O": [1.83, 1.87, 1.89, 1.97, 2.23], "species N": [2.1]}, "height_over_the_clean_face's_outermost_heavy_atom_ang": -1.8, "binding_energy_eV": {"r²SCAN": 79.78, "HSE06": 79.76, "PBEsol": 79.48}, "shifts": [{"from": "the substrate's own line", "eV": {"r²SCAN": 0.58, "HSE06": 0.61, "PBEsol": 0.55}, "initial-state_part_in_r²SCAN_eV": 0.55, "final-state_part_in_r²SCAN_eV": 0.03}], "in_r²SCAN": {"bader_charge_without_and_with_the_hole_e": [2.51, 2.9], "correction_for_the_hole's_images_already_included_eV": 2.77}}], "agreement_of_the_functionals": {"shifts_whose_sign_they_agree_on": 2, "shifts_whose_sign_they_disagree_on": 0, "other_shifts_within_0.1_eV_of_zero_in_one_or_more": 1, "their_mean_span": "0.10 eV, or 19% of the shifts' mean size"}, "clean_face's_top_atoms'_binding_energies_in_r²SCAN_eV": ["Al bonded to 5 O, 1.4 Å deep: 79.40", "Al bonded to 5 O, 3.2 Å deep: 79.84", "Al bonded to 6 O, 2.8 Å deep: 79.67", "Al bonded to 4 O, 3.0 Å deep: 79.31"], "structure": {"about": "In Å, with z along the outward normal. The atoms with lines are numbered, and the rest of the species and the slab's nearest atoms follow.", "cell_ang": [[10.363, 0.0, 0.0], [-0.074, 10.699, 0.0], [0.0, 0.0, 24.0]], "atoms": ["N1 0.00 0.00 0.00", "C2 -0.72 1.25 0.36", "Al3 0.61 0.06 -2.01", "C -0.89 -1.15 0.30", "C 1.19 -0.13 0.88", "H -1.77 -1.12 -0.33", "H -0.34 -2.07 0.12", "H -1.18 -1.11 1.35", "H -0.10 2.11 0.14", "H -0.97 1.23 1.42", "H -1.64 1.33 -0.22", "H 1.75 -1.02 0.61", "H 0.85 -0.21 1.92", "H 1.82 0.74 0.77", "O 1.68 -1.43 -2.06", "O 1.98 1.25 -1.54", "O -0.93 -0.87 -2.57", "O -0.48 1.58 -2.61", "H -0.28 -3.72 -1.20", "O 1.65 0.38 -3.96", "H 1.74 2.12 -1.16", "O 0.63 -4.04 -1.16", "O 1.55 3.87 -0.67", "O 3.06 -3.12 -0.13", "H -4.10 2.31 -0.20", "Al -1.81 0.56 -3.16", "H 3.89 -2.65 -0.04", "Al 2.61 -1.20 -3.66", "O -3.91 3.03 -0.80", "Al 2.99 1.43 -3.06", "H 2.03 4.19 0.09", "O -3.45 0.99 -2.60", "Al 2.20 -3.08 -1.62", "Al -0.90 -2.21 -3.73", "Al 0.12 2.89 -3.60", "O 0.76 -2.43 -4.27", "O 3.94 -0.09 -2.95", "O 6.05 -1.83 -2.66"]}, "run_times": ["the ground state of a slab in VASP, in PBEsol and then r²SCAN and then HSE06, with its answer to a field (124 atoms): 1,216 s on 16 vCPUs (AMD EPYC).", "a core hole of a slab in VASP, in PBEsol and then r²SCAN and then HSE06, 3 runs (124 atoms): 367 to 442 s each on 16 vCPUs (AMD EPYC, Intel Xeon)."]}